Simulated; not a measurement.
{"formula": "BaAlF6", "space_group": "Fm-3m", "property": "a calculation that gave no result", "of": {"calculation": "a fit to the energies of spin orders", "settings": {"transition": "Néel"}}, "method": {"name": "a fit to the energies of spin orders, for the crystal as relaxed in r²SCAN", "program": "The DFT code for the ground state"}, "notes": ["The remaining notes are on the crystal's structure and ground state.", "By the formula's charges, its anions' p bands have holes, which r²SCAN tends to spread too far. A real crystal would probably trap those, on single anions or between two, and so have a wider gap.", "r²SCAN can choose the wrong magnetic order, or give one to a crystal that really has none."], "caution": "The crystal's structure or ground state is in some doubt; see the notes after the results.", "structure": {"cell": {"a": 8.781}, "sites": [["Ba", "4a", 0, 0, 0], ["Al", "4b", 0.5, 0.5, 0.5], ["F", "24e", 0.2957, 0, 0]], "relaxed_in": "r²SCAN", "starting_structure": "a calculated one from the Alexandria database"}, "ground_state": {"method": "r²SCAN", "program": "dft", "energy_above_hull_meV_per_atom": 193, "magnetic_order": "antiferromagnetic", "kind_of_order_is_decided_in_this_method": false}, "notes_on_the_results": {"notes": ["The calculation in r²SCAN gave no ordering temperature. The couplings were to be fitted to the energies of collinear orders. 13 runs were made, in cells of up to 16 atoms, of which 8 are left out, for moments that changed their sizes or directions. The k-meshes have 108 to 216 points. That leaves too few to fix the couplings, so there are no values. Spins that turn over or change size with their order don't follow a Heisenberg model.", "The remaining notes are on the crystal's structure and ground state.", "Another structure of this formula, one from Alexandria in space group R-3m, lies 111 meV per atom below the crystal.", "The magnetic order is undecided, since the lowest states are too close to rank with confidence."]}, "run_times": {"this_calculation": ["r²SCAN single point, 11 runs (spin-polarised): from 10 s to 54 s (both of those: 8 atoms, 6×6×6 k-mesh) on 4 vCPUs (Intel Xeon), summing to 4.8 min.", "r²SCAN single point, 4 runs (16 atoms, 108 k-points, spin-polarised): 14 to 44 s each on 16 vCPUs, summing to 1.8 min.", "Together these used 48 vCPU-minutes."]}}